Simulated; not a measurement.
{"material": "amorphous Si₉₃Sr₇ oxide", "nominal_atomic_percent": {"O": 65.87, "Si": 31.74, "Sr": 2.39}, "how_its_cells_were_made": "The learned potential PET-MAD-S 1.6 cooled 6 melts of about 100 atoms (starting temperature 4100 to 4500 K) at 90 to 99 K/ps, with its pressure corrected to DFT's, to 45% of their starting temperature, and then to 300 K in a few ps. VASP, in r²SCAN+rVV10 without spin, then relaxed each glass's atoms and volume at 0 K. Springs kept the hot anions from pairing. So fast a quench leaves more disorder than a real glass has, and the composition may really crystallise or unmix.", "cell": "Number 1 of 6. One cell's values scatter about the glass's.", "atoms_in_the_cell": {"O": 66, "Si": 32, "Sr": 2}, "structure": {"method": "A learned potential's quench, last relaxed in r²SCAN+rVV10 by our DFT code.", "cubic_cell_side_angstrom": 11.706, "positions_angstrom": {"O": [[2.23, 6.62, 9.5], [10.07, 2.36, 5.9], [6.57, 6.34, 10.86], [8.59, 2.81, 10.23], [9.5, 3.32, 1.01], [4.35, 3.11, 1.87], [11.48, 10.44, 0.89], [1.88, 2.65, 1.13], [1.81, 5.96, 4.18], [1.66, 10.79, 7.67], [7.79, 1.36, 0.6], [7.84, 10.35, 2.45], [1.28, 4.74, 11.12], [2.87, 1.98, 3.61], [9.3, 8.64, 10.77], [5.07, 5.49, 1.03], [4.28, 5.23, 3.56], [10.97, 8.09, 5.37], [11.63, 5.26, 9.0], [10.07, 6.8, 7.56], [3.67, 8.29, 7.85], [2.69, 11.69, 5.39], [10.08, 0.59, 7.86], [9.91, 10.27, 4.3], [2.6, 5.08, 1.62], [5.52, 6.22, 8.47], [0.29, 9.05, 3.13], [1.55, 11.31, 2.87], [8.45, 0.26, 5.81], [0.78, 6.38, 6.58], [9.19, 4.4, 8.2], [7.04, 3.94, 0.27], [11.64, 4.36, 5.18], [9.42, 6.14, 10.11], [8.06, 2.16, 7.63], [2.34, 9.06, 5.76], [9.57, 5.24, 2.89], [9.57, 9.91, 6.96], [6.16, 8.5, 3.17], [3.44, 2.22, 6.2], [4.83, 9.08, 5.4], [3.92, 3.92, 8.42], [5.18, 4.35, 6.48], [7.67, 9.49, 5.02], [2.36, 9.7, 1.34], [3.61, 0.57, 1.52], [0.34, 10.54, 5.42], [7.49, 6.17, 1.6], [0.37, 8.49, 7.81], [3.64, 7.81, 3.36], [11.23, 10.4, 9.19], [8.71, 7.83, 3.17], [2.38, 4.44, 6.23], [2.04, 9.21, 9.71], [4.46, 7.89, 10.21], [8.59, 10.55, 9.27], [0.85, 1.92, 5.2], [3.74, 6.76, 5.72], [6.62, 3.92, 8.83], [0.04, 4.46, 1.69], [7.16, 10.06, 11.37], [6.97, 8.35, 9.3], [11.69, 7.16, 10.8], [9.9, 6.95, 0.96], [4.3, 10.36, 3.06], [10.64, 2.8, 3.38]], "Si": [[3.0, 10.91, 2.24], [9.89, 10.76, 8.33], [8.12, 3.32, 8.76], [11.27, 9.44, 4.52], [3.68, 8.29, 6.25], [8.93, 6.56, 2.19], [2.43, 1.55, 5.11], [9.17, 1.37, 6.77], [3.68, 3.7, 6.79], [7.91, 9.36, 10.18], [5.39, 4.65, 8.1], [8.86, 10.42, 5.56], [4.75, 8.93, 3.77], [10.07, 5.64, 8.7], [3.11, 2.07, 2.02], [5.87, 7.22, 9.71], [3.08, 7.99, 9.34], [1.79, 10.55, 6.07], [1.42, 4.22, 0.93], [7.67, 9.09, 3.41], [10.33, 3.94, 2.25], [4.12, 4.72, 2.03], [0.91, 9.75, 8.67], [1.21, 5.28, 5.53], [6.58, 5.46, 0.49], [8.21, 2.81, 0.12], [11.34, 7.48, 6.81], [11.24, 2.83, 4.9], [0.83, 10.06, 1.95], [3.36, 6.43, 4.17], [0.88, 5.95, 10.11], [10.08, 7.25, 11.1]], "Sr": [[6.12, 11.47, 1.21], [9.32, 11.06, 0.67]]}}, "density": {"method": "The volume that VASP's r²SCAN+rVV10 gave after the learned potential's quench.", "known_error": "It was 4% from the measured density (root mean square) in 45 oxide glasses and dense films.", "caution": "Some of these results are doubtful; see the notes after them.", "g_per_cm3": 2.2, "notes_on_the_results": {"caution": ["In this cell, 11% of the volume lies over 2.2 Å from any atom, where another cell of this glass has 4%. Such holes can put the density, the conductivity and the dielectric constants far under a dense film's."]}}, "thermal_conductivity": {"method": "Calculated by the harmonic theory of Allen and Feldman, in r²SCAN+rVV10 without spin, by our plane-wave PAW DFT code. That relaxed the cell's atoms again at its volume, to 0.003 eV/Å, and found its force constants by perturbation theory, at 500 eV and Γ. They were interpolated to 4×4×4 wavevectors, with the long-ranged forces of the Born charges. A mode's diffusivity sums its couplings to the others by the heat flux, and we gave that sum's delta function a Gaussian's standard deviation of 1.5 meV, which is four spacings of the lower half of the modes. The modes have Bose–Einstein statistics, and the structure is frozen at every temperature. Anharmonicity, the long free paths of sound waves, any electrons' heat and a film's interfaces are left out.", "known_error": "It usually reads low, and it failed its check on films. For about 55 bulk oxide glasses at room temperature, it gave a median 0.8 of the measured value, and 0.65 to 1.1 for eight in ten. About a quarter of those were measured as diffusivities, which we multiplied by our own heat capacities. For 19 oxide and nitride films the median was 0.8 too, but that range was 0.5 to 1.6, and it predicted the changes between one laboratory's films no better than assuming none. In–Zn and In–Ga–Zn oxides read 0.45 to 0.75, and no oxide of Hf or Zr could be checked. Other temperatures are nearly unchecked, and the cold values can be much lower still, as Si₃N₄'s was at 100 K.", "at_300_k_w_per_m_k": 0.771, "along_x_y_and_z_at_300_k_w_per_m_k": [0.846, 0.734, 0.732], "by_temperature_w_per_m_k": {"100 K": 0.39, "150 K": 0.537, "200 K": 0.639, "250 K": 0.714, "300 K": 0.771, "400 K": 0.85, "500 K": 0.901, "600 K": 0.935}}, "dielectric_response": {"method": "Perturbation theory in r²SCAN+rVV10 by our DFT code, on a shifted 2×2×2 mesh, with the ions' part from the harmonic modes at Γ. One soft mode can dominate that part in a cell.", "known_error": "These weren't themselves checked against measurements. In 356 oxide cells both constants were a median 2% above those of a method in VASP, whose static constant erred by about 25% against measured oxides. That one was 1.6 to 1.8 times too high for five of nine films with much La or Zr, and only 0.4 to 0.6 of the four highest measured constants, those of Nb₂O₅, SrTa₂O₆, LaLuO₃ and a bismuth borate.", "electronic_dielectric_constant": 2.1, "static_dielectric_constant": 3.85, "mean_born_charges_e": {"O": -1.58, "Si": 3.11, "Sr": 2.35}}, "run_times": ["r²SCAN+rVV10 relaxation, perturbation theory with a field and Allen–Feldman sums in our DFT code (100 atoms): 970 s on 16 vCPUs (AMD EPYC)."]}